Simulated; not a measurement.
{"film": "amorphous In–Al–Zn oxide (In:Al:Zn = 3:1:2)", "defect": "an oxygen vacancy", "series": "Oxygen vacancies in amorphous In–Al–Zn oxide (In:Al:Zn = 3:1:2), from site to site", "method": "Plane-wave PAW DFT in our DFT code, at the one k-point (¼, ¼, ¼) and at the film's own fixed lattice. r²SCAN found the structures, with the middle of a smooth cutoff at 330 eV in the searches and then at 540 eV. HSE06, DD-PBE0 and HISS are single points at those structures, at 510 eV. DD-PBE0 has 1/ε∞ = 0.274 of exact exchange, by the film's calculated ε∞, and HISS is a double range-separated hybrid. An even number of electrons was relaxed without spin, and then tested for a lower magnetic state in r²SCAN, but in the hybrids only at saddles with a narrow gap. \"HSE06, relaxed\" is no single point, but has each structure converged again in HSE06. At each charge DFT relaxed starting structures about the site, and for a full shell that stayed there a learned potential proposed more. The lowest form at the site was taken, which needn't be the lowest in the cell. Where hops were searched, it then settled, step by step, into any lower minimum that it reaches with its electrons kept, either over less than 0.2 eV or, if that minimum is no hop away, by a way no higher than its lowest hop. Values are for the settled form unless they say otherwise. A vacancy lies at that O site of the perfect film which is left over when all O are matched to those by the least movement, so it can move while trapped electrons stay on some of the same metals. An ionised one often settles at another site, and its main level then includes that move. Annealing, which wasn't done, would let an ionised one find lower sites and the glass close up further about it, and so raise its levels. Where no other start held two electrons, some moved metals or an O by 1 to 3 Å to make room for them, and how fast such a form arises is unknown. A formation energy has the Fermi level at the conduction edge, counts O from ½O₂ and H from ½H₂ at rest, and has Kumagai and Oba's correction for a charge's images. A level (q/q′) is the Fermi level at which those charges tie. Levels are counted from the same method's conduction edge in the perfect cell, with its atoms at rest, so a negative one is in the gap and a positive one in the band. That edge is at Γ, from a 2×2×2 mesh. Electrons that spread over more than a quarter of the atoms are the band's, and give no value. Atoms' shares and charges, lengths and harmonic wavenumbers are r²SCAN's. A free energy adds the ideal gas and three modes for each atom that comes or goes, and no other change in the film's vibrations or edges. To see whether the glass itself had relaxed, each full shell's form was undone, with any missing O put back in the best of up to 25 holes. A form one hop away wasn't, and may include such a gain. It's the end of one of the lowest few hops, and others may end lower. A metal counts as bonded to O and to H within 2.65 and 2.45 Å for In, 2.35 and 2.2 Å for Al and 2.5 and 2.25 Å for Zn. A bond to O is broken or made if it passes that by 0.15 Å on both sides. Coordinates are in Å from the O, the vacant site, the H or the middle of two H.", "film's_making": "The film is modelled by 6 cubic and periodic cells of 154 atoms, with no surface and no hydrogen of their own. They're fully oxidised (In at +3, Al at +3, Zn at +2), so no cation dopes them, and they have no carriers. A learned potential cooled each from a melt, at 30 K/ps from 1,900 to 700 K, at no pressure. Its cations began mixed at random, and cells so small can't show whether they would separate. r²SCAN relaxed the cells to zero pressure, though a cube keeps a shear stress, mostly of 1 to 2 GPa, and aged them: it put a vacancy (neutral, and +2) or a proton at each O, or a hydride beside each metal atom, relaxed, undid that and relaxed again, and kept forms that were over 0.04 eV lower with no O–O or metal–metal bond. A wider search can still find lower ones. A sputtered or ALD film isn't made so, and its structure may differ.", "known_errors": "A random sample of defects was repeated, across some tens of amorphous oxides of In or Sn with various other cations. At the same structures, 34 r²SCAN levels differed in VASP by 0.03 eV, and 70 formation energies by 0.05 (root mean squares; 2 and 4% of the gap). From each method's conduction edge, 136 levels lay on average 0.53 eV higher in r²SCAN than in the RPA with G₀W₀'s edge, and 0.38 higher in HSE06 (20 and 14% of G₀W₀'s gap). DD-PBE0's and HISS's differed from the RPA's by 2 and 4% of it (root mean squares), though their gaps are 19 and 23% wider. None of those was a one-electron level, or that of a hydroxyl's own search. The following tests are of the same methods in amorphous In–Ga–Zn oxides, and not in this film. At 34 sites r²SCAN's search was repeated with twice the effort and another seed. Of their 60 forms, 49 kept their energy within 0.05 eV. Seven came out lower, by up to 0.4 eV (about 30% of r²SCAN's gap), and four higher, by up to 0.75. Forms in five compositions were relaxed again in cells eight times as large, in r²SCAN at the lower cutoff and with no new search. Some bare vacancies then gave their electrons to the band, and fell by 0.4 to 1.5 eV (30% of r²SCAN's gap or more), so the small cell can hold forms that a film wouldn't. They were all three neutral ones whose filled level lay within 0.3 eV of the conduction edge, three of 13 from there to 0.7, and seven of nine at +1 within 0.6, but none of 13 deeper forms. With electrons kept at the defect, 39 levels moved by 0.05 eV (root mean square; 4% of that gap), and 81 formation energies by 0.06, but 20 others, in which more than five atoms move over 0.5 Å, by 0.18 (15%). Where the ionised vacancy barely stays at its site, how far it settles depends on the search. ", "lab_check": "Nothing that this method gives for defects in this film has been checked against measurements. Against six measured amorphous oxides with Sn or Mg, HSE06's gaps were on average 31% too narrow, and HISS's and DD-PBE0's 12 and 15% off (root mean squares). What follows is of the same method in oxides of In, Ga and Zn alone. We found no measured thermodynamic level or formation energy of this defect in an amorphous film, so those and their trends with composition are unchecked. In crystalline ZnO, each method makes the vacancy deep, with no stable +1 charge, as is observed. Its filled level's depth there was 32% (1.0 eV) less than its absorption peak's energy in HSE06, which misses our bar of 0.8 eV, and 9 to 11% less in DD-PBE0 and HISS. With no bar set, 53 neutral vacancies' filled levels in amorphous InGaZnO₄ were compared with the mean optical depths of states in two sorts of transistor, which were put down to vacancies only by comparison with DFT. On average HSE06's were 17 and 31% too shallow, DD-PBE0's 36 and 13% too deep, and HISS's within 15%. HSE06's gap of amorphous InGaZnO₄ is 21% under measured ones, and DD-PBE0's and HISS's are 8 to 9% over.", "cell": {"atoms": "In33 Al11 Zn22 O88", "side_Å": 12.48, "film's_density_g/cm³": 5.88}, "site": "cell 1, site 139 (In3Zn), an O that was chosen at random, apart from its cell's others", "that_O_in_the_perfect_film": {"its_metals_(and_how_many_O_each_has)": "Zn at 2.03 Å (4 O), In at 2.15 Å (6 O), In at 2.17 Å (5 O), In at 2.22 Å (6 O)", "Bader_charge_e": -1.28, "electron's_potential_energy_over_the_mean_at_O_eV": -0.16, "atoms_within_3.5_Å_xyz": "O 0.00 0.00 0.00; Zn 0.79 1.55 1.06; In -1.01 1.23 -1.45; In 0.28 -1.90 -1.01; In -1.31 -0.95 1.52; O -0.32 0.74 2.62; O -0.96 -0.85 -2.43; O 0.05 -2.57 1.07; O 0.12 2.77 -0.25; O -2.69 -1.53 0.02; O 0.63 1.49 -2.85"}, "cell's_gap_eV": {"r²SCAN": 1.4, "HSE06": 2.49, "DD-PBE0": 3.41, "HISS": 3.39, "HSE06, relaxed": 2.54}, "calculated_static_permittivity_in_the_correction": 13.8, "charges": [{"charge": "+2", "starting_structures": "27, of which 2 went to another place or bonding", "has_settled_at_another_O_site": {"its_metals_(and_how_many_O_each_has)": "Zn at 1.87 Å (4 O), Zn at 1.99 Å (4 O), Zn at 2.10 Å (5 O), In at 2.13 Å (6 O)", "Bader_charge_e": -1.26, "electron's_potential_energy_over_the_mean_at_O_eV": 0.13}, "from_the_chosen_site_Å": 5.66, "film's_change": {"furthest_move": "O by 2.39 Å", "move_over_0.5_Å": "8 O, 2 In and 3 Zn", "bonds_broken": "3 In–O and 7 Zn–O", "bonds_made": "4 In–O, 1 Al–O and 6 Zn–O"}, "atoms_within_3.5_Å_xyz": "Zn 0.07 1.72 0.85; O -0.48 1.84 -1.09; Zn -1.34 0.23 -1.73; O -1.35 0.65 1.84; O 2.31 0.29 -1.01; Zn -0.30 -1.01 2.36; O -0.17 -1.15 -2.37; In 1.49 -1.78 -1.28; O -2.46 -0.96 -0.50; O 1.96 1.47 1.39; Zn 1.38 1.96 -1.77; O 2.13 -2.51 0.47; O 1.60 -0.91 2.82; In -3.28 0.79 0.54; Al 3.28 0.91 0.36; O -0.79 -2.85 1.84; Zn -2.15 -2.74 0.37", "formation_energy_eV": {"r²SCAN": 2.51, "HSE06": 2.57, "DD-PBE0": 3.41, "HISS": 3.66, "HSE06, relaxed": 2.63}, "of_which_the_images'_correction_in_r²SCAN_eV": 0.38, "formation_energy_at_the_chosen_site,_before_it_settles_eV": {"r²SCAN": 3.38, "HSE06": 3.39, "DD-PBE0": 4.22, "HISS": 4.4, "HSE06, relaxed": 3.43}}, {"charge": "+1", "starting_structures": "4, of which 4 gave electrons to the conduction band", "no_form": "r²SCAN found none here, and the hybrids weren't tried."}, {"charge": "0", "starting_structures": "35", "trapped_electrons": {"of_the_highest_filled_level": "In with 3 O has 26% (and gains 0.92 e), In with 4 O has 6% (and gains 0.23 e)", "closest_of_those_metals": "In–In at 3.01 Å, against 3.14 in the perfect film"}, "film's_change": {"furthest_move": "O by 0.95 Å", "move_over_0.5_Å": "6 O, 1 In and 1 Zn", "bonds_broken": "4 In–O and 1 Zn–O", "bonds_made": "2 In–O, 1 Al–O and 3 Zn–O"}, "atoms_within_3.5_Å_xyz": "In 0.34 -1.84 -1.05; In -1.14 -1.22 1.49; In -1.06 1.30 -1.51; O -0.61 0.75 2.15; O 0.05 2.64 -0.27; O -0.93 -0.73 -2.42; Zn 0.68 2.17 1.50; O -2.72 -1.42 0.11; O 0.68 1.49 -2.83; O 0.13 -2.83 1.99; O -3.12 0.85 -1.32", "trapped_electrons'_Kohn–Sham_level_eV": {"r²SCAN": -0.81, "HSE06": -1.42, "DD-PBE0": -2.25, "HISS": -1.96, "HSE06, relaxed": -1.45}, "formation_energy_eV": {"r²SCAN": 3.53, "HSE06": 3.21, "DD-PBE0": 3.26, "HISS": 3.62, "HSE06, relaxed": 3.2}}], "level_(+2/0)_from_the_conduction_edge_eV": {"r²SCAN": 0.51, "HSE06": 0.32, "DD-PBE0": -0.07, "HISS": -0.02, "HSE06, relaxed": 0.28}, "stable_charge_at_the_conduction_edge,_before_any_hop": {"r²SCAN": "+2", "HSE06": "+2", "DD-PBE0": "0", "HISS": "0", "HSE06, relaxed": "+2"}, "those_methods_agree_on_it": false, "levels_with_every_charge_at_the_chosen_site_eV": {"(+2/0)": {"r²SCAN": 0.08, "HSE06": -0.09, "DD-PBE0": -0.48, "HISS": -0.39, "HSE06, relaxed": -0.11}}, "notes": ["At charge +2, the film doesn't go back once the defect is undone, but in r²SCAN stays 0.13 eV over where it began.", "At charge 0, the film doesn't go back once the defect is undone, but in r²SCAN stays 0.11 eV over where it began."], "note_on_the_runs": "A run of rough relaxations has up to four, with the time of all and the steps of the longest.", "run_times": ["rough r²SCAN relaxations of a search, in our DFT code, 42 runs (153 to 154 atoms): 97 to 1,849 s each on 4 vCPUs (AMD EPYC, AMD EPYC 9755, Intel Xeon).", "relaxations with a learned potential, and not DFT, 2 runs (153 atoms): 8 to 9 s each on one shared H100.", "r²SCAN relaxation and single point, in our DFT code, 6 runs (153 to 154 atoms): 119 to 578 s each on 8 vCPUs (AMD EPYC, Intel Xeon).", "single points in HSE06, DD-PBE0, HISS, with the search for lower states, in our DFT code, 4 runs (153 to 154 atoms): 34 to 53 s each on one H100.", "HSE06 relaxation and single point, in our DFT code, 4 runs (153 to 154 atoms): 20 to 32 s each on one H100.", "the molecule O₂ in each method, in our DFT code (2 atoms): 195 s on 8 vCPUs (AMD EPYC).", "r²SCAN force constants by finite differences, in our DFT code (154 atoms): 149 s on 8 vCPUs (AMD EPYC).", "single points in r²SCAN, HSE06, DD-PBE0, HISS, with the search for lower states, in our DFT code (154 atoms): 97 s on one H100.", "single points in HSE06, with the search for lower states, in our DFT code (154 atoms): 32 s on one H100."]}